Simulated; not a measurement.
{"formula": "Li2PbGeBr6", "space_group": "R3", "property": "Bader charges", "method": {"name": "r²SCAN+rVV10, with Bader's analysis of the density", "program": "our DFT code", "known_error": "In our tests on over 100 crystals, our DFT code's and VASP's mean charges of an element differed by 0.01 e in the median, and by about 0.3 e at most, in perchlorates, where our DFT code's match a calculation with all the electrons."}, "notes": ["Sites are numbered by element in the order of the structure's list, and are given only where an element's atoms differ by 0.05 e or more.", "A Bader charge is not an oxidation state: in a salt it's usually smaller, and in an alloy it also counts how the atoms share the space.", "Our own script averages the atoms' charges, and gives any maximum of the density on a bond between two like atoms of a non-metal or metalloid to those atoms.", "The values leave out spin–orbit coupling.", "The remaining notes are on the crystal's structure and ground state.", "Without spin–orbit coupling, the gap in r²SCAN+rVV10 of a halide of Tl or Pb is typically about 10% too narrow.", "With spin–orbit coupling a gap in r²SCAN+rVV10 is usually too narrow, so it needn't be nearer the real one than the gap without."], "structure": {"cell": {"a": 7.114, "c": 19.051}, "sites": [["Li", "3a", 0, 0, 0], ["Li", "3a", 0, 0, 0.4831], ["Pb", "3a", 0, 0, 0.1874], ["Ge", "3a", 0, 0, 0.6731], ["Br", "9b", 0.0067, 0.3726, 0.7519], ["Br", "9b", 0.0113, 0.6078, 0.2549]], "relaxed_in": "r²SCAN+rVV10", "starting_structure": "a calculated one from the Alexandria database"}, "values": {"mean_charges_e": {"Li": 0.91, "Pb": 1.21, "Ge": 1.03, "Br": -0.68}, "charges_of_unlike_sites_e": {"Br1": -0.7, "Br2": -0.65}, "mean_basin_volumes_Å3": {"Li": 3.9, "Pb": 26.1, "Ge": 19.1, "Br": 37.3}}, "ground_state": {"method": "r²SCAN+rVV10", "program": "our DFT code", "energy_above_hull_meV_per_atom": 30, "magnetic_order": "none"}, "run_times": {"this_property": ["Our DFT code, r²SCAN+rVV10 single point with Bader charges (10 atoms, 162 k-points): 18 s on 4 vCPUs (AMD EPYC)."]}}